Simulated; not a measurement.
{"formula": "LiNiPtO4", "space_group": "Imma", "property": "magnetic ground state among collinear orders", "method": {"name": "r²SCAN+U (U = 2.4 eV on Ni)", "program": "dft", "known_error": "On oxides and halides with a U in our tests, it told rightly whether a magnet has a net moment or is an antiferromagnet in 158 of 184, missed measured ordered moments by 0.3 μB on average, and gave an order to 10 of 11 that really have none. Its competing phases and elements may have used any of our builds. Put on one zero, their energies agreed within 0.13 meV per atom in nine of ten, but about one magnetic run in fifty ended in another state."}, "notes": ["The moments are spins alone, and a site's is that within a sphere whose radius is about 0.4 of its atom's shortest bond.", "A label such as O1 counts that element's sites, in the structure's order.", "The values with spin–orbit coupling rest on a further run, with no atom moved and the spins started along c. All the others leave it out.", "In our tests on oxides, the gap in r²SCAN with a U missed measured ones by 0.5 eV on average, and was about as often too wide as too narrow."], "caution": "Some of these results are doubtful; see the notes after them.", "structure": {"cell": {"a": 5.666, "b": 6.096, "c": 8.559}, "sites": [["Li", "4e", 0, 0.25, 0.6373], ["Ni", "4c", 0.25, 0.25, 0.25], ["Pt", "4a", 0, 0, 0], ["O", "8h", 0, 0.0385, 0.2319], ["O", "8i", 0.2328, 0.25, 0.0044]], "relaxed_in": "r²SCAN+U (U = 2.4 eV on Ni)", "starting_structure": "a calculated one from the Alexandria database"}, "values": {"magnetic_order": "antiferromagnetic", "kind_of_order_is_decided_in_this_method": false, "net_moment_μB_per_formula_unit": 0.0, "site_moments_μB": {"Ni": [1.1, -1.1], "O1": [0.1, -0.1], "O2": [0.08, -0.08]}, "with_spin_orbit": {"sizes_of_spin_moments_μB": {"Ni": 1.11}}, "without_it_on_the_same_k_points": {"sizes_of_spin_moments_μB": {"Ni": 1.1}}, "list_of_orders": [{"order": "the ground state's order (spins opposed in none of the Ni–Ni pairs at 2.84 Å, all at 5.25 Å and none at 6.10 Å)", "energy_meV_per_magnetic_atom": -0.4}, {"order": "parallel spins", "energy_meV_per_magnetic_atom": 0}, {"order": "spins opposed in none of the Ni–Ni pairs at 2.84 Å, half at 5.25 Å and all at 6.10 Å", "energy_meV_per_magnetic_atom": 0.0}, {"order": "spins opposed in half of the Ni–Ni pairs at 2.84 Å, half at 5.25 Å and none at 6.10 Å", "energy_meV_per_magnetic_atom": 2.0}, {"order": "spins opposed in all of the Ni–Ni pairs at 2.84 Å, none at 5.25 Å and none at 6.10 Å", "energy_meV_per_magnetic_atom": 6.2}]}, "ground_state": {"method": "r²SCAN+U", "program": "dft", "energy_above_hull_meV_per_atom": 0}, "notes_on_the_results": {"notes": ["By their coarse meshes of k-points, the list's energies can be several meV off.", "The magnetic order is undecided, since the lowest states are too close to rank with confidence. One of them has a net moment of 1.0 μB per formula unit, and the values are for another. Spins are parallel out to 2.83 Å, and opposed in all of the Ni–Ni pairs at 5.25 Å and in none at 5.67 Å. The spins form alternating (001) layers, 4.3 Å apart.", "This is the lowest state found from nine collinear starts. The list's distances and energies, per Ni, are from rougher runs with fewer k-points, on the structure relaxed from parallel spins. With the two compared states relaxed and with the full k-points, this state lies 0.5 meV per Ni below parallel spins. The gap depends on the order: in r²SCAN+U and on the same k-points, another state, with a net moment of 1.0 μB per formula unit, has a gap that is 0.06 eV narrower. The list leaves out further states, from +2.4 up.", "The electrons with a U may settle in several states, and this is the lowest that a search found in this cell."]}}